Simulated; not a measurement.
{"formula": "MoCr2", "space_group": "Cmcm", "property": "electric field gradients and quadrupole couplings", "method": {"name": "r²SCAN", "program": "dft", "known_error": "In our tests on 74 crystals, none a known magnet or with a U, 83 quadrupole couplings lay typically 10% from the measured ones, but small ones can be far off, and in four salts with nearly degenerate d orbitals Fe's Mössbauer splittings were mostly 1.6 to 3 times too large."}, "notes": ["The gradients are for atoms at rest. Vzz is the tensor's principal value of largest size. A coupling is the size of eQVzz/h, for the isotope's tabulated quadrupole moment Q (Stone, IAEA, INDC(NDS)-0833, 2021). A site's number counts its element's sites in the structure's order.", "The gradients are those of the magnetic state, whose order, uneven filling of the orbitals or slight distortion can give a site a gradient or an asymmetry that the structure's symmetry forbids. Where it makes a site's atoms differ, the largest is given. An NQR line leaves out the hyperfine field of that order, which would split it.", "The remaining notes are on the crystal's structure and ground state.", "r²SCAN puts the magnetic metals Cr, Fe and Co too low in energy beside many of their compounds, so one that has been made can seem unstable, most of all where that element is among its competing phases.", "r²SCAN can give a metal moments that are too large, or that the real one lacks, and can choose the wrong order."], "caution": "Some of these results are doubtful; see the notes after them.", "values": {"sites": {"Mo": {"Vzz_1e21_V_per_m2": -1.78, "asymmetry": 0.55, "isotope": "95Mo", "quadrupole_coupling_size_MHz": 0.947, "highest_NQR_line_MHz": 0.27}, "Cr1": {"Vzz_1e21_V_per_m2": -0.48, "asymmetry": 0.62, "Vzz_axis": "along c", "isotope": "53Cr", "quadrupole_coupling_size_MHz": 1.76, "highest_NQR_line_MHz": 0.932}, "Cr2": {"Vzz_1e21_V_per_m2": 1.21, "asymmetry": 0.49, "Vzz_axis": "along a", "isotope": "53Cr", "quadrupole_coupling_size_MHz": 4.39, "highest_NQR_line_MHz": 2.28}}}, "structure": {"cell": {"a": 3.014, "b": 12.769, "c": 4.243}, "sites": [["Mo", "4c", 0, 0.0853, 0.25], ["Cr", "4c", 0, 0.4167, 0.25], ["Cr", "4c", 0, 0.7488, 0.25]], "relaxed_in": "r²SCAN", "starting_structure": "a calculated one from the Alexandria database"}, "ground_state": {"method": "r²SCAN", "program": "dft", "energy_above_hull_meV_per_atom": 146, "magnetic_order": "antiferromagnetic"}, "notes_on_the_results": {"notes": ["By Löwdin's projections, Cr1's d orbitals hold 5.12 electrons, and dxy + dx²−y² − (dxz + dyz)/2 − dz² is −0.02, with z along the axis of Vzz; Cr2's d orbitals hold 5.06 electrons, and dxy + dx²−y² − (dxz + dyz)/2 − dz² is +0.03, with z along the axis of Vzz. These counts move charge from anions to cations, so they compare only between sites with like neighbours, and to about 0.03 electron. A positive imbalance makes Vzz more positive, but uneven p orbitals, which aren't counted, often outweigh it.", "At Mo, a coarser mesh of k-points may change the gradient by up to a quarter, or by 0.04 × 10²¹ V/m² where it is small."]}, "run_times": {"this_property": ["r²SCAN single point with electric field gradients, 2 runs (12 atoms, spin-polarised): 23 s (540 k-points) and 89 s (1,152 k-points) on 16 vCPUs (Intel Xeon).", "r²SCAN single point (12 atoms, 540 k-points, spin-polarised): 30 s on 16 vCPUs (Intel Xeon).", "Together these used 38 vCPU-minutes."]}}